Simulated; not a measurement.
{"formula": "V2O3", "space_group": "C2/c", "property": "core-level binding energy in X-ray photoemission", "of": {"line": "V 2p3/2"}, "method": {"name": "r²SCAN+U (U = 1 eV on V) without the valence electrons' spin–orbit coupling, with a core electron taken out of one atom in a supercell of 80 atoms, and the valence electrons relaxed (ΔSCF)", "program": "dft", "known_error": "We have set no line with a U against a measurement. Without one, r²SCAN's own energies in crystals with a gap were usually too high, by up to 1.3 eV for a 1s line and 3.8 for others."}, "notes": ["The spins were started in the crystal's antiferromagnetic order. The calculated moment on V, if it is real, would split the line into a multiplet. The hole's spin is lined up with it in the cheaper way, and only that one energy is given. Whether the hole leaves its atom in the same spin state isn't checked.", "Counted from the valence band's top, an energy tells as much of that top as of the atom's charge, and a spectrum that is counted from the Fermi level would lie higher.", "The energies are the calculation's own, with no measured line to set their scale. In the supercell, the DFT code's search for a lower state of the electrons was off. Satellites, vibrations and surfaces are left out.", "The remaining notes are on the crystal's structure and ground state.", "In our tests on oxides, the gap in r²SCAN with a U missed measured ones by 0.5 eV on average, and was about as often too wide as too narrow.", "r²SCAN+U can choose the wrong magnetic order, or give one to a crystal that really has none.", "With a U, an order of the d orbitals can distort a crystal far more than it really does."], "caution": "Some of these results are doubtful; see the notes after them.", "structure": {"cell": {"a": 8.631, "b": 5.074, "c": 5.545, "beta": 123.34}, "sites": [["V", "8f", 0.0955, 0.2469, 0.0482], ["O", "4e", 0, 0.0697, 0.25], ["O", "8f", 0.1527, 0.4001, 0.7579]], "relaxed_in": "r²SCAN+U (U = 1 eV on V)", "starting_structure": "a measured one from the Crystallography Open Database"}, "values": {"binding_energy_from_the_valence_band_top_eV": 514.55, "counted_from": "the valence band's top"}, "ground_state": {"method": "r²SCAN+U", "program": "dft", "energy_above_hull_meV_per_atom": 0, "magnetic_order": "antiferromagnetic", "kind_of_order_is_decided_in_this_method": false}, "notes_on_the_results": {"notes": ["The hole leaves the supercell charged. The DFT code adds 0.27 eV for its periodic images, with the electrons' permittivity of 7.1 to 9.8 that it gives in PBEsol+U.", "The DFT code warns that with the hole the electrons may not have ended in the intended state or in the lowest, so that energy is less sure.", "The remaining notes are on the crystal's structure and ground state.", "The crystal's relaxation began in space group R-3c with 10 atoms in the primitive cell, and didn't keep that symmetry.", "The magnetic order is undecided, since the states that were compared may fill their orbitals differently.", "Against the structure on which the magnetic orders were first compared, the lowest one's relaxation strains the crystal by up to 2.5% and shifts atoms by up to 0.07 Å."]}, "run_times": {"this_property": ["r²SCAN+U single point (20 atoms, 32 k-points, spin-polarised): 11 s on 4 vCPUs (AMD EPYC).", "PBEsol+U DFPT permittivity and Born charges with their ground state (20 atoms, 160 k-points, 640-point k-mesh for the field's response in a reduced basis, spin-polarised): 7.4 min on 32 vCPUs (AMD EPYC).", "pydefect, image-charge correction: 3 s on 4 vCPUs (AMD EPYC).", "r²SCAN+U ΔSCF core-level binding energy from a ground state and a core-hole run (80 atoms, 2×2×2 k-mesh, spin-polarised): 3.5 min on 16 vCPUs (AMD EPYC).", "r²SCAN single point (20 atoms, 32 k-points, spin-polarised): 20 s on 4 vCPUs (AMD EPYC).", "r²SCAN ΔSCF core-level binding energy from a ground state and a core-hole run, with its final state rejected (80 atoms, 2×2×2 k-mesh, spin-polarised): 3.3 min on 16 vCPUs (AMD EPYC).", "Together these used 5.8 vCPU-hours."]}}